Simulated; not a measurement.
{"step": "SiHCl3* → SiCl3* + H*", "face": "IrSi(011)", "about": "Part of a network of reactions for the thermal atomic layer deposition of IrSi on itself. The slab was cut from the crystal at rev-vdW-DF2's lattice (a = 5.556, b = 3.295, c = 6.265 Å), and is 7.4 Å thick, with its lowest 50% of atoms held and Si outermost. In rev-vdW-DF2 it had the lowest surface energy, by only 1 to 3%, of 38 endings of 9 low-index faces that aren't polar, each in its smallest cell, at chemical potentials midway between those of the film's equilibria with its two neighbouring solids. In rev-vdW-DF2's tests of this slab with Cl, CO and an adatom, a finer k-mesh than the energies' moved an energy of adsorption by up to 0.03 eV (1.6%), and more held layers by 0.07 eV (4.1%), where the percentages are of those energies' mean size.", "method": "Plane-wave PAW DFT in our DFT code. rev-vdW-DF2 made the structures and vibrations, from starts that learned potentials proposed, and r²SCAN+rVV10, optB88-vdW and RPBE are single points on those structures. optB88-vdW is close kin to rev-vdW-DF2, so their agreement shows little, and RPBE has no dispersion, so it binds large fragments too weakly. A star marks what is adsorbed. Each fragment is alone in its cell on a clean face, where a film that grows is crowded and rough. Energies are electronic, with no zero-point energy unless they say so. The slab is Ir48Si48, with its lowest 48 atoms held, in a cell of 1.57 nm² by 25 Å, with a dipole correction. Its k-mesh is 2×2 shifted for structures and 2×2 shifted for energies, which are extrapolated from a Gaussian smearing of 0.2 eV. Each energy had a search for lower electronic states. rev-vdW-DF2's also tested for a magnet, and the other methods have spin only where it found one. Wavenumbers are with the slab held still, so by the reduced mass the stretch of a bond to one of its atoms is too low, by up to about half where that atom is much the lighter. Reactants and products are each at their lowest found, and apart, from runs that aren't among those timed here. For a metal complex that any cycle doses, a whole silane, H2, O2, O3 and N2O, that is only among the forms in which it lands from the gas. Free molecules and solids were relaxed in rev-vdW-DF2 too, in cells and meshes of their own, and each method has one cutoff for them and the slab. Atoms count as bonded within 1.22 times the sum of their covalent radii plus 0.1 Å, and hollows of different stacking aren't told apart.", "search": "The learned potential PET-MAD began 18 scans and 40 guesses with the bonds half made, and refined the lowest, which it also tried at 24 other places. Another learned potential climbed from 32 copies of the lowest tops. DFT tried 3 of the lowest paths, and a lower one may exist. Moves between sites and conformers are taken to be faster than the step. One calculator jumped between all these structures, which is the likely cause of any warning on its trajectory's energy.", "known_errors": ["Against 15 barriers of small molecules on Ru, Rh, Ir and NiAl, derived from measurements (three are those of functionals that match molecular beams, one of them RPBE), the mean absolute error was 0.41 eV (46% of the mean size) in rev-vdW-DF2, 0.50 (55%) in r²SCAN+rVV10, 0.35 (39%) in optB88-vdW and 0.16 (18%) in RPBE. On average rev-vdW-DF2 put the 7 from the gas 0.56 eV (77%) too low, the 5 splittings on the surface 0.29 eV (31%) too low and the 3 recombinations 0.28 eV (22%) too high. In rev-vdW-DF2, 29 differences between them of over 0.2 eV (0.87 on average) were 58% off, and 86% had the right sign. So rev-vdW-DF2 missed our pass mark (0.2 eV and 25%, with differences under 50% off and 85% right in sign). RPBE met it. Trends between faces are barely tested. No measured case had a halogen, a precursor or a large ligand, or was on Mo or a silicide.", "A random 162 steps were searched again on PET-MAD alone, about three times as hard and from another seed. In rev-vdW-DF2 its top was over 0.1 eV lower (about 14% of a typical barrier) in 24, and that much higher in 11. Only 10 of the lower ones were converged saddles that lead to the products, and those were at most 0.5 eV lower.", "As a test of the program alone, VASP made r²SCAN+rVV10 single points on the same structures for 1099 steps of smaller fragments without spin. Its barriers differed from our DFT code's by a mean 0.004 eV (0.6% of their mean size), and by at most 0.03."], "outcome": "The top is a saddle that was converged on DFT's forces, with a negative curvature along its mode. DFT relaxations from its two sides gave the structures before and after it. Those could stop at 0.05 eV/Å, so either may be a shelf and no true minimum.", "top_above_the_reactants_eV": {"rev-vdW-DF2": 0.04, "r²SCAN+rVV10": 0.02, "optB88-vdW": 0.09, "RPBE": 0.15, "range": "0.13 eV, of values near zero (0.07 eV without RPBE)"}, "top_above_the_free_molecule_eV": {"rev-vdW-DF2": -0.43, "r²SCAN+rVV10": -0.52, "optB88-vdW": -0.46, "RPBE": 0.4, "range": "0.92 eV, 203% of their mean size (0.09 eV without RPBE)", "signs": "differ, but only by RPBE's"}, "reaction_energy_eV": {"rev-vdW-DF2": -1.4, "r²SCAN+rVV10": -1.67, "optB88-vdW": -1.21, "RPBE": -1.03, "range": "0.64 eV, 48% of their mean size (0.46 eV without RPBE)", "signs": "agree"}, "rates": {"about": "By transition-state theory, at kT/h over the highest in free energy of the top and the two sides, with no tunnelling, diffusion or count of equivalent paths. Where two fragments meet, a constant is per site, and is to be multiplied by both coverages. The adsorbate's atoms vibrate harmonically on a rigid slab, with imaginary modes and those under 50 cm⁻¹ raised to that, which understates the entropy of what is loosely bound.", "°C": [200, 300, 400], "forward": {"rev-vdW-DF2_zero_point_change_to_the_top_eV": -0.01, "rev-vdW-DF2_prefactor_over_the_top_at_300_°C_per_s": "9.4e+11", "log10_rate_constant_per_s": {"rev-vdW-DF2": [11.7, 11.7, 11.8], "r²SCAN+rVV10": [11.9, 11.9, 11.9], "optB88-vdW": [11.2, 11.3, 11.4], "RPBE": [10.5, 10.8, 11.0], "range": [1.4, 1.1, 0.9], "range_without_RPBE": [0.7, 0.6, 0.5]}}, "backward": {"rev-vdW-DF2_zero_point_change_to_the_top_eV": 0.01, "rev-vdW-DF2_prefactor_over_the_top_at_300_°C_per_s": "5.6e+12", "log10_rate_constant_per_s": {"rev-vdW-DF2": [-2.6, 0.0, 1.9], "r²SCAN+rVV10": [-5.3, -2.2, 0.0], "optB88-vdW": [-1.2, 1.2, 2.9], "RPBE": [0.2, 2.4, 3.9], "range": [5.5, 4.6, 3.9], "range_without_RPBE": [4.1, 3.4, 2.9]}}, "from_the_gas": {"about": "Of an ideal gas that is trapped at every collision, and then either leaves or takes this step, on 15 sites a nm².", "collisions_per_site_and_s_at_10_Pa": [6900.0, 6300.0, 5800.0], "log10_chance_per_collision": {"rev-vdW-DF2": [-0.2, -0.5, -0.8], "r²SCAN+rVV10": [0.0, -0.1, -0.3], "optB88-vdW": [-0.1, -0.3, -0.7], "RPBE": [-8.5, -7.6, -7.0], "range": [8.5, 7.5, 6.7], "range_without_RPBE": [0.2, 0.4, 0.5]}}}, "in_rev-vdW-DF2": {"apart": {"SiHCl3*": "no bond to the slab", "SiCl3*": "Si to 1 Ir; Cl to 1 Si", "H*": "H to 1 Ir"}, "along_the_path": {"before": {"eV_against_the_top_on_the_structures_mesh": -0.04, "parting_Si2–H3_Å": 1.51, "bonded": "no bond to the slab"}, "top": {"eV_against_the_top_on_the_structures_mesh": 0.0, "parting_Si2–H3_Å": 1.56, "bonded": "Si to 1 Ir; H to 1 Ir"}, "after": {"eV_against_the_top_on_the_structures_mesh": -0.95, "parting_Si2–H3_Å": 2.36, "bonded": "Cl to 1 Si; Si to 1 Ir and 1 Si; H to 2 Ir"}}, "at_the_top": {"bonds_to_the_slab_Å": {"Si2–Ir(s)": [2.99], "H3–Ir(s)": [1.82]}, "own_bonds_Å": {"Cl1–Si2": 2.06, "Si2–H3": 1.56, "Si2–Cl4": 2.06, "Si2–Cl5": 2.05}, "bader_charge_e": -0.04, "bader_charges_e": {"Cl1": -0.72, "Si2": 2.66, "H3": -0.53, "Cl4": -0.72, "Cl5": -0.73}, "work_function_eV": {"clean": 4.95, "with_it": 4.92}, "d_band_centre_of_the_bonded_atoms_when_clean_eV": -2.14, "largest_move_of_a_slab_atom_Å": 0.15, "wavenumbers_cm-1": "60i 14 19 27 83 96 162 167 210 389 428 542 555 1151 1629", "structure_Å": "Cl1 0.00 0.00 3.09; Si2 1.96 -0.23 2.50; H3 2.23 -0.72 1.04; Cl4 2.73 -1.83 3.55; Cl5 3.02 1.45 3.04; Ir(s) 1.72 0.18 -0.45"}}, "notes": ["SiHCl3* is taken as it lands from the gas, with no full bond from its Si to the slab. A form with one may be much lower, and may be the one in which it lands on another face.", "In RPBE the reactant lies above the free molecule at this structure, so that method's rates here mean little."], "run_times": ["a search for a fragment's poses with the learned potential PET-MAD (101 atoms): 462 s on 16 vCPUs (AMD EPYC).", "a search for a step's saddles with the learned potential PET-MAD (101 atoms): 835 s on 16 vCPUs (AMD EPYC).", "rev-vdW-DF2 search for a saddle and its ends in our DFT code, with the learned potential PET-MAD choosing the steps, 2 runs (101 atoms): 444 to 8,686 s each on 16 vCPUs (AMD EPYC, Intel Xeon).", "rev-vdW-DF2 relaxation of a slab in our DFT code (96 atoms): 55 s on 16 vCPUs (AMD EPYC).", "rev-vdW-DF2 single point on a slab in our DFT code, with a search for lower electronic states, 3 runs (96 to 101 atoms): 29 to 415 s each on 16 vCPUs (AMD EPYC, Intel Xeon).", "r²SCAN+rVV10 single point on a slab in our DFT code, with a search for lower electronic states, 2 runs (96 to 101 atoms): 116 to 302 s each on 16 vCPUs (AMD EPYC).", "optB88-vdW single point on a slab in our DFT code, with a search for lower electronic states, 2 runs (96 to 101 atoms): 31 to 40 s each on 16 vCPUs (AMD EPYC).", "RPBE single point on a slab in our DFT code, with a search for lower electronic states, 2 runs (96 to 101 atoms): 21 to 40 s each on 16 vCPUs (AMD EPYC, Intel Xeon).", "searches for saddles and their ends with a learned potential, and not DFT (101 atoms): 25 s on one shared H100.", "rev-vdW-DF2 force constants of an adsorbate by finite differences in our DFT code (101 atoms): 1,198 s on 16 vCPUs (Intel Xeon)."]}